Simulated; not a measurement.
{"formula": "IrPtZnAl", "space_group": "P4mm", "property": "orbital make-up of the electronic states", "method": {"name": "r²SCAN, with Löwdin's projections of the states", "program": "our DFT code", "known_error": "In our tests on 61 crystals, our DFT code and VASP agreed within 0.05 eV on a centre and 1 point on a share nine times in ten, but another choice of orbitals often changes a share by 10 to 60% of itself, and typically moves a centre by 0.1 eV, or by 0.3 for an early metal's d and 0.7 for a metal's p."}, "notes": ["Our DFT code projects the states on free atoms' orbitals, made orthogonal by Löwdin's method, and our own script averages over energy, so counts and shares are approximate.", "A shell's centre is the mean energy of the middle 80% of its filled states, over all its element's atoms, and its marks are the means around their 10% and 90% points. Its count includes its share of the bonds, so a formally empty shell has one too.", "In our tests against measurement (in arXiv:1505.05245 and arXiv:2007.11150), r²SCAN put the d states of Zn and Cd 1.6 to 3.2 eV too high.", "Energies are from the Fermi level, and states are counted down to −12 eV, or −17 for Zn 3d and Al 3p. A shell may have gaps between its marks, so its centre is a mean and needn't be a level. Weight in a distant band can pull a mark far out, and the centre too.", "Densities of states are of both spins, and are converged to about 5%, except beside narrow peaks and in dips. Those at the Fermi level are averaged over about 0.1 eV, so beside a steep edge they take in its tail.", "The rest of the states lies in shells that aren't named, such as most elements' outer s, or in no orbital, as between the atoms. Most metals' empty p shells aren't projected on, so their neighbours' counts and shares take in part of that weight.", "These states are calculated without spin–orbit coupling, which would split Ir 5d and Pt 5d."], "values": {"filled_shells": {"Ir 5d": {"electrons_per_atom": 8.3, "centre_eV": -3.38, "lower_mark_eV": -6.4, "upper_mark_eV": -1.6}, "Pt 5d": {"electrons_per_atom": 9.2, "centre_eV": -4.15, "lower_mark_eV": -6.8, "upper_mark_eV": -2.1}, "Zn 3d": {"electrons_per_atom": 10.0, "centre_eV": -7.68, "lower_mark_eV": -8.1, "upper_mark_eV": -6.3}, "Al 3p": {"electrons_per_atom": 2.3, "centre_eV": -5.27, "lower_mark_eV": -9.0, "upper_mark_eV": -1.6}}, "states_at_the_fermi_level_per_eV_per_atom": 0.19, "mean_states_per_eV_per_atom_in_ranges_from_the_fermi_level": {"−1.5 to 0 eV": 0.25, "−0.3 to 0 eV": 0.19, "0 to 0.3 eV": 0.23, "0 to 1.5 eV": 0.34}, "shares_at_the_fermi_level_percent": {"Pt 5d": 28, "Ir 5d": 20, "Al 3p": 18, "Zn 3d": 1, "the rest": 34}, "states_at_the_fermi_level_per_eV_per_atom_of_its_element": {"Ir 5d": 0.15, "Pt 5d": 0.21, "Zn 3d": 0.008, "Al 3p": 0.13}}, "structure": {"cell": {"a": 3.049, "c": 5.933}, "sites": [["Ir", "1a", 0, 0, 0], ["Pt", "1a", 0, 0, 0.489], ["Zn", "1b", 0.5, 0.5, 0.747], ["Al", "1b", 0.5, 0.5, 0.2366]], "relaxed_in": "r²SCAN", "starting_structure": "a calculated one from the Alexandria database"}, "ground_state": {"method": "r²SCAN", "program": "our DFT code", "energy_above_hull_meV_per_atom": 61, "magnetic_order": "none"}, "notes_on_the_results": {"notes": ["Within 1.5 eV of the Fermi level the density of states, per eV and atom and averaged over about 0.1 eV, is highest (0.62) at the lower end of that range. Within 1.5 eV of the Fermi level it is lowest (0.19) at −0.10 eV."]}, "run_times": {"this_property": ["Our DFT code, r²SCAN single point with density of states (4 atoms, 864 k-points, 4,851-point k-mesh for the density of states): 52 s on 4 vCPUs (Intel Xeon)."]}}